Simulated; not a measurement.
{"formula": "Gd(OH)3", "space_group": "P6_3/m", "property": "infrared spectrum", "method": {"name": "r²SCAN, from the harmonic vibrations at Γ and the Born charges, with those charges from Berry phases, and with the electronic permittivity in HSE06", "program": "dft", "known_error": "In our tests of r²SCAN on 200 measured infrared and Raman lines of 41 crystals, half of the frequencies were within 1.6% and nine in ten within 7%, soft ones worst, but no intensity was compared with a measurement; none of those tests was on a magnet."}, "notes": ["In our tests HSE06's electronic permittivity was 5% below the measured one in MnO, and 7 to 25% below PBEsol+U's in four oxides.", "By symmetry, the optical modes are 4Ag + 2E1g + 5E2g, seen in Raman spectra alone; 2Au + 4E1u, seen in infrared spectra alone; and 3Bg + 4Bu + 2E2u, seen in neither.", "Only a few kinds of bond are examined in naming a mode's motion, so it may also stretch others.", "The magnetic order has less symmetry than the atoms, and the modes are averaged over its domains, so any splitting that it causes is left out.", "The lines are at their harmonic, transverse frequencies. Stability away from Γ wasn't calculated. Intensities are areas, averaged over directions and for a mole of the formula as it's written. A relative one has the largest as 100, and is null where symmetry forbids the line. Brackets give the direction of the field that is absorbed. Only the main shares of the kinetic energy are given.", "Harmonic stretches of bonds to H lie several per cent above the real ones.", "The remaining notes are on the crystal's structure and ground state.", "The gap in r²SCAN is typically 20 to 30% too narrow, by our tests.", "r²SCAN can choose the wrong magnetic order, or give one to a crystal that really has none."], "caution": "Some of these results are doubtful; see the notes after them.", "structure": {"cell": {"a": 6.339, "c": 3.609}, "sites": [["Gd", "2c", "1/3", "2/3", 0.25], ["O", "6h", 0.3943, 0.311, 0.25], ["H", "6h", 0.276, 0.1399, 0.25]], "relaxed_in": "r²SCAN", "starting_structure": "a measured one from the Crystallography Open Database"}, "values": {"infrared_active_lines": 6, "strongest_line_cm-1": 143, "its_intensity_km_per_mol": 1316, "total_intensity_km_per_mol": 2994, "highest_polar_longitudinal_frequency_cm-1": 3802, "lines": [{"frequency_cm-1": 113, "symmetry": "Bg", "relative_intensity": null, "raman_active": false, "kinetic_energy": "Gd 97%"}, {"frequency_cm-1": 135, "symmetry": "E2g", "relative_intensity": null, "raman_active": true, "kinetic_energy": "Gd 94%"}, {"frequency_cm-1": 143, "symmetry": "Au (∥ c)", "relative_intensity": 100, "raman_active": false, "kinetic_energy": "O 53%, H 37%", "motion": "turns OH groups"}, {"frequency_cm-1": 199, "symmetry": "Bu", "relative_intensity": null, "raman_active": false, "kinetic_energy": "O 94%", "motion": "shifts OH groups"}, {"frequency_cm-1": 230, "symmetry": "E1g", "relative_intensity": null, "raman_active": true, "kinetic_energy": "O 91%", "motion": "shifts OH groups"}, {"frequency_cm-1": 271, "symmetry": "E1u (⊥ c)", "relative_intensity": 50, "raman_active": false, "kinetic_energy": "O 74%, Gd 22%", "motion": "shifts OH groups"}, {"frequency_cm-1": 274, "symmetry": "E2u", "relative_intensity": null, "raman_active": false, "kinetic_energy": "O 94%", "motion": "shifts OH groups"}, {"frequency_cm-1": 277, "symmetry": "E2g", "relative_intensity": null, "raman_active": true, "kinetic_energy": "O 91%", "motion": "shifts OH groups"}, {"frequency_cm-1": 292, "symmetry": "Au (∥ c)", "relative_intensity": 1, "raman_active": false, "kinetic_energy": "H 62%, O 24%"}, {"frequency_cm-1": 311, "symmetry": "Ag", "relative_intensity": null, "raman_active": true, "kinetic_energy": "O 95%", "motion": "shifts OH groups"}, {"frequency_cm-1": 327, "symmetry": "Bg", "relative_intensity": null, "raman_active": false, "kinetic_energy": "O 95%", "motion": "shifts OH groups"}, {"frequency_cm-1": 342, "symmetry": "E1u (⊥ c)", "relative_intensity": 8, "raman_active": false, "kinetic_energy": "O 87%", "motion": "shifts OH groups"}, {"frequency_cm-1": 381, "symmetry": "E2g", "relative_intensity": null, "raman_active": true, "kinetic_energy": "O 87%", "motion": "shifts OH groups"}, {"frequency_cm-1": 396, "symmetry": "Ag", "relative_intensity": null, "raman_active": true, "kinetic_energy": "O 96%", "motion": "shifts OH groups"}, {"frequency_cm-1": 461, "symmetry": "E1g", "relative_intensity": null, "raman_active": true, "kinetic_energy": "H 91%", "motion": "turns OH groups"}, {"frequency_cm-1": 463, "symmetry": "Bu", "relative_intensity": null, "raman_active": false, "kinetic_energy": "O 92%", "motion": "shifts OH groups"}, {"frequency_cm-1": 619, "symmetry": "E2u", "relative_intensity": null, "raman_active": false, "kinetic_energy": "H 94%", "motion": "turns OH groups"}, {"frequency_cm-1": 680, "symmetry": "Bu", "relative_intensity": null, "raman_active": false, "kinetic_energy": "H 92%", "motion": "turns OH groups"}, {"frequency_cm-1": 694, "symmetry": "E1u (⊥ c)", "relative_intensity": 43, "raman_active": false, "kinetic_energy": "H 89%", "motion": "turns OH groups"}, {"frequency_cm-1": 718, "symmetry": "Ag", "relative_intensity": null, "raman_active": true, "kinetic_energy": "H 97%", "motion": "turns OH groups"}, {"frequency_cm-1": 721, "symmetry": "E2g", "relative_intensity": null, "raman_active": true, "kinetic_energy": "H 86%", "motion": "turns OH groups"}, {"frequency_cm-1": 760, "symmetry": "Bg", "relative_intensity": null, "raman_active": false, "kinetic_energy": "H 97%", "motion": "turns OH groups"}, {"frequency_cm-1": 3787, "symmetry": "Ag", "relative_intensity": null, "raman_active": true, "kinetic_energy": "H 94%", "motion": "stretches O–H"}, {"frequency_cm-1": 3796, "symmetry": "E2g", "relative_intensity": null, "raman_active": true, "kinetic_energy": "H 94%", "motion": "stretches O–H"}, {"frequency_cm-1": 3796, "symmetry": "E1u (⊥ c)", "relative_intensity": 24, "raman_active": false, "kinetic_energy": "H 94%", "motion": "stretches O–H"}, {"frequency_cm-1": 3796, "symmetry": "Bu", "relative_intensity": null, "raman_active": false, "kinetic_energy": "H 94%", "motion": "stretches O–H"}]}, "ground_state": {"method": "r²SCAN", "program": "dft", "energy_above_hull_meV_per_atom": 0, "magnetic_order": "antiferromagnetic"}, "notes_on_the_results": {"notes": ["The Born charges, as means over directions and each element's atoms, are 3.69 for Gd, −1.59 for O and 0.36 for H. A line's dipole needn't follow from the mean Born charges, since their principal values run from −1.90 to −1.08 for O.", "The polar mode at 143 cm⁻¹ is so soft that a small error in the forces would move it far."]}, "run_times": {"this_property": ["r²SCAN finite-difference Γ-point phonons with their ground state (28 atoms, 4×4×4 k-mesh, spin-polarised): 4.5 min on 16 vCPUs (AMD EPYC).", "r²SCAN single point with Berry-phase polarisation, 15 runs (28 atoms, 4×4×4 k-mesh, spin-polarised): 8 to 25 s each on 16 vCPUs, summing to 5.0 min.", "HSE06 single point (28 atoms, 18 k-points, spin-polarised): 21 s on 16 vCPUs (AMD EPYC).", "HSE06 DFPT permittivity and Born charges with their ground state (28 atoms, 18 k-points, further k-points of its own for the field's response, spin-polarised): 2.4 min on 32 vCPUs (AMD EPYC).", "Together these used 3.9 vCPU-hours."]}}